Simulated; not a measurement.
{"formula": "NaTlNiF6", "space_group": "P-31c", "property": "magnetic ground state among collinear orders", "method": {"name": "r²SCAN+U (U = 2.4 eV on Ni)", "program": "dft", "known_error": "On oxides and halides with a U in our tests, it told rightly whether a magnet has a net moment or is an antiferromagnet in 158 of 184, missed measured ordered moments by 0.3 μB on average, and gave an order to 10 of 11 that really have none. Its competing phases and elements may have used any of our builds. Put on one zero, their energies agreed within 0.13 meV per atom in nine of ten, but about one magnetic run in fifty ended in another state."}, "notes": ["The moments are spins alone, and a site's is that within a sphere whose radius is about 0.4 of its atom's shortest bond.", "The values with spin–orbit coupling rest on a further run, with no atom moved and the spins started along c. All the others leave it out.", "This is the lowest state found from seven collinear starts.", "In our tests on five chlorides and bromides, the gap in r²SCAN with a U was up to 1.5 eV too narrow. We have tested no fluoride, whose gap may be several eV too narrow."], "caution": "Some of these results are doubtful; see the notes after them.", "values": {"magnetic_order": "ferromagnetic", "kind_of_order_is_decided_in_this_method": false, "net_moment_μB_per_formula_unit": 2.0, "magnetisation_T": 0.19, "site_moments_μB": {"Ni": 1.75, "F": 0.03}, "with_spin_orbit": {"sizes_of_spin_moments_μB": {"Ni": 1.75}, "net_spin_moment_μB_per_formula_unit": 2.0}, "without_it_on_the_same_k_points": {"sizes_of_spin_moments_μB": {"Ni": 1.75}, "net_spin_moment_μB_per_formula_unit": 2.0}}, "structure": {"cell": {"a": 5.538, "c": 9.329}, "sites": [["Na", "2b", 0, 0, 0], ["Tl", "2c", "1/3", "2/3", 0.25], ["Ni", "2d", "2/3", "1/3", 0.25], ["F", "12i", 0.0237, 0.3647, 0.6342]], "relaxed_in": "r²SCAN+U (U = 2.4 eV on Ni)", "starting_structure": "a calculated one from the Alexandria database"}, "ground_state": {"method": "r²SCAN+U", "program": "dft", "energy_above_hull_meV_per_atom": 32}, "notes_on_the_results": {"notes": ["The lowest orders that were compared lie within 1 meV per magnetic atom of each other, so in this method the crystal would order only below about 10 K, if at all, unless other pairs of spins couple more strongly.", "The magnetic order is undecided, since the lowest states are too close to rank with confidence. One of them has opposed spins and no net moment, and the values are for another."]}}